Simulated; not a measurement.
{"formula": "Ba2RhPd3As4", "space_group": "P-4m2", "property": "electric field gradients and quadrupole couplings", "method": {"name": "r²SCAN", "program": "dft", "known_error": "In our tests on 74 crystals, 83 quadrupole couplings of various elements lay typically 10% from the measured ones, and within 25% four times in five, though small ones can be far off."}, "notes": ["The gradients are for atoms at rest. Vzz is the tensor's principal value of largest size. A coupling is the size of eQVzz/h, for the isotope's tabulated quadrupole moment Q (Stone, IAEA, INDC(NDS)-0833, 2021). A site's number counts its element's sites in the structure's order."], "caution": "Some of these results are doubtful; see the notes after them.", "structure": {"cell": {"a": 4.543, "c": 10.171}, "sites": [["Ba", "2g", 0, 0.5, 0.2552], ["Rh", "1a", 0, 0, 0], ["Pd", "1b", 0.5, 0.5, 0], ["Pd", "2g", 0, 0.5, 0.6144], ["As", "1c", 0.5, 0.5, 0.5], ["As", "1d", 0, 0, 0.5], ["As", "2g", 0, 0.5, 0.8836]], "relaxed_in": "r²SCAN", "starting_structure": "a calculated one from the Alexandria database"}, "values": {"sites": {"Ba": {"Vzz_1e21_V_per_m2": -1.72, "asymmetry": 0.32, "isotope": "137Ba", "quadrupole_coupling_size_MHz": 9.81, "highest_NQR_line_MHz": 4.99}, "Rh": {"Vzz_1e21_V_per_m2": 2.1, "asymmetry": 0.0}, "Pd1": {"Vzz_1e21_V_per_m2": null}, "Pd2": {"Vzz_1e21_V_per_m2": null}, "As1": {"Vzz_1e21_V_per_m2": -15.8, "asymmetry": 0.0, "Vzz_axis": "along c", "isotope": "75As", "quadrupole_coupling_size_MHz": 119, "highest_NQR_line_MHz": 59.5}, "As2": {"Vzz_1e21_V_per_m2": -15.6, "asymmetry": 0.0, "Vzz_axis": "along c", "isotope": "75As", "quadrupole_coupling_size_MHz": 117, "highest_NQR_line_MHz": 58.6}, "As3": {"Vzz_1e21_V_per_m2": 1.67, "asymmetry": 0.19, "Vzz_axis": "along c (towards a neighbouring Pd)", "isotope": "75As", "quadrupole_coupling_size_MHz": 12.5, "highest_NQR_line_MHz": 6.3}}}, "ground_state": {"method": "r²SCAN", "program": "dft", "energy_above_hull_meV_per_atom": 58, "magnetic_order": "none"}, "notes_on_the_results": {"notes": ["In 10²¹ V/m², Vzz comes out as +3.85 (asymmetry 0.00) at Pd1 and +0.21 (asymmetry 0.30) at Pd2. That isn't given as a value, since it's what is left of large parts that cancel, on which our codes have disagreed.", "By Löwdin's projections, As1's p orbital along the axis of Vzz holds 1.32 electrons, and the two across it 1.09 each on average; As2's p orbital along the axis of Vzz holds 1.32 electrons, and the two across it 1.09 each on average; As3's p orbital along the axis of Vzz holds 1.20 electrons, and the two across it 1.19 each on average. These counts move charge from anions to cations, so they compare only between sites with like neighbours, and to about 0.03 electron. In our tests such counts followed large changes of a gradient, but not always those of about 10%.", "At Ba and Rh, a coarser mesh of k-points may change the gradient by up to a quarter, or by 0.04 × 10²¹ V/m² where it is small."]}, "run_times": {"this_property": ["r²SCAN single point with electric field gradients, 2 runs (10 atoms): 34 s (1,960 k-points) and 34 s (968 k-points) on 16 vCPUs (AMD EPYC).", "r²SCAN single point (10 atoms, 432 k-points): 34 s on 4 vCPUs (AMD EPYC).", "Together these used 20 vCPU-minutes."]}}